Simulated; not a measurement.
{"formula": "K2LiUTe4", "space_group": "P2/m", "property": "magnetic ordering temperature, exchange couplings and magnons", "method": {"name": "r²SCAN linear response, with a classical Monte Carlo", "program": "The DFT code and UppASD 6.0.2", "known_error": "Our tests had too few crystals with such spins to give its error."}, "notes": ["The spins are turned slightly, with all the electrons free to relax, and the energy is mapped on E = −Σ J e·e over pairs of unit vectors, so a positive J favours parallel spins.", "The response is on a k-mesh of 48 points, with 172 empty bands and a smearing of 0.05 eV.", "The Curie–Weiss temperature is much rougher than an ordering temperature, and can have the wrong sign where couplings compete.", "With the same couplings, quantum spins S would have mean-field and Curie–Weiss temperatures (S + 1)/S times as large as these classical ones.", "An element's sites are numbered as they come in the structure.", "The remaining notes are on the crystal's structure and ground state.", "A partly filled 5f shell has several states in r²SCAN, and a calculation can end in one that is up to 0.1 eV per atom above the lowest, with another gap and another ranking of the magnetic orders.", "The ground state's moments on uranium are the spins alone, without the orbital moments that spin–orbit coupling brings. The real moments on uranium, and their order, may be quite different, or they may vanish.", "r²SCAN+rVV10 can choose the wrong magnetic order, or give one to a crystal that really has none."], "caution": "The crystal's structure or ground state is in some doubt; see the notes after the results.", "values": {"neel_temperature_K": null}, "structure": {"cell": {"a": 7.548, "b": 4.536, "c": 8.373, "beta": 107.77}, "sites": [["K", "1a", 0, 0, 0], ["K", "1e", 0.5, 0.5, 0], ["Li", "1f", 0, 0.5, 0.5], ["U", "1g", 0.5, 0, 0.5], ["Te", "2m", 0.2469, 0, 0.7028], ["Te", "2n", 0.2684, 0.5, 0.2956]], "relaxed_in": "r²SCAN+rVV10", "starting_structure": "a calculated one from the Alexandria database"}, "ground_state": {"method": "r²SCAN+rVV10", "program": "dft", "energy_above_hull_meV_per_atom": 75, "magnetic_order": "antiferromagnetic"}, "notes_on_the_results": {"notes": ["Because of the f moments of U, none of the figures below is given as a value.", "In this calculation it is an insulator, with a gap of 0.49 eV. That is judged on a k-mesh, between whose points so narrow a gap may close. Its spins are U 1.11 μB, with what they induce around them. The moment on Te1 (0.11 μB) counts as induced, and not as a spin. Spin–orbit coupling is left out, and the functional describes the f moments of U badly, so what follows may be far from the truth.", "The chief couplings in meV, each with the first atom's number of such neighbours and how their spins lie: U–U −8.5 (2 at 4.54 Å, opposed), −2.1 (4 at 8.81 Å, opposed), −1.3 (2 at 9.07 Å, parallel), −0.32 (4 at 9.52 Å, opposed).", "All of one atom's couplings add up to: U +23.3 meV. In such a sum each counts as positive where it favours this order. The model fades them out between 7 and 14 Å, and each sum is of the faded ones, though the chief couplings are given whole. In the model, parallel spins lie 25 meV per spin above this order, with the structure held.", "In the model this order is stable against every small turn, so no spiral, canting or other order lies lower.", "In a classical Monte Carlo (UppASD) it orders at 50 K, against 90 K in mean field. The Curie–Weiss temperature is −106 K for these classical spins.", "Magnons, by UppASD's linear spin-wave theory without anisotropy: their band is 44 meV wide, and long waves travel at 29 km/s in the fastest direction and 8.3 in the slowest.", "The remaining notes are on the crystal's structure and ground state.", "In r²SCAN+rVV10, a gap as narrow as this crystal's is often half the real one, or less."]}, "run_times": {"this_property": ["r²SCAN single point (16 atoms, 36 k-points, spin-polarised, light settings): 14 s on 16 vCPUs (Intel Xeon).", "r²SCAN single point with exchange couplings (16 atoms, 48 k-points, spin-polarised): 2.6 min on 32 vCPUs (AMD EPYC).", "UppASD, classical Heisenberg Monte Carlo temperature scan with the model's ground state and spin waves (2 spins and 42 couplings per cell, supercells of some thousands of spins): 16 s on 16 vCPUs (AMD EPYC).", "Together these used 90 vCPU-minutes."]}}